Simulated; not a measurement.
{"formula": "La3Pd3Te4", "space_group": "I-43d", "property": "orbital make-up of the electronic states", "method": {"name": "r²SCAN+rVV10, with Löwdin's projections of the states", "program": "our DFT code", "known_error": "In our tests on 61 crystals, our DFT code and VASP agreed within 0.05 eV on a centre and 1 point on a share nine times in ten, but another choice of orbitals often changes a share by 10 to 60% of itself, and typically moves a centre by 0.1 eV, or by 0.3 for an early metal's d and 0.7 for a metal's p."}, "notes": ["Our DFT code projects the states on free atoms' orbitals, made orthogonal by Löwdin's method, and our own script averages over energy, so counts and shares are approximate.", "A shell's centre is the mean energy of the middle 80% of its filled states, over all its element's atoms, and its marks are the means around their 10% and 90% points. Its count includes its share of the bonds, so a formally empty shell has one too.", "Energies are from the Fermi level, and states are counted down to −12 eV, or −17 for La 5d, Te 5s and Te 5p. A shell may have gaps between its marks, so its centre is a mean and needn't be a level. Weight in a distant band can pull a mark far out, and the centre too.", "Densities of states are of both spins, and are converged to about 5%, except beside narrow peaks and in dips. Those at the Fermi level are averaged over about 0.1 eV, so beside a steep edge they take in its tail.", "The rest of the states lies in shells that aren't named, such as most elements' outer s, or in no orbital, as between the atoms. Most metals' empty p shells aren't projected on, so their neighbours' counts and shares take in part of that weight.", "The d shell of La is wide enough to take in part of the neighbours' states, so its weight in the filled states and at the Fermi level can be too high.", "The f shell of La is empty in the free atom, so its count is mixed in from other states, and its weight in the filled states and at the Fermi level depends much on the projection.", "These states are calculated without spin–orbit coupling, which would split Te 5p."], "values": {"filled_shells": {"La 5d": {"electrons_per_atom": 2.1, "centre_eV": -3.98, "lower_mark_eV": null, "upper_mark_eV": -1.4}, "La 4f": {"electrons_per_atom": 0.2, "centre_eV": -2.89, "lower_mark_eV": -5.3, "upper_mark_eV": -0.1}, "Pd 4d": {"electrons_per_atom": 9.2, "centre_eV": -4.26, "lower_mark_eV": -5.7, "upper_mark_eV": -2.7}, "Te 5s": {"electrons_per_atom": 1.7, "centre_eV": -12.9, "lower_mark_eV": -13.3, "upper_mark_eV": -9.8}, "Te 5p": {"electrons_per_atom": 4.3, "centre_eV": -4.54, "lower_mark_eV": -6.4, "upper_mark_eV": -2.3}}, "states_at_the_fermi_level_per_eV_per_atom": 0.74, "mean_states_per_eV_per_atom_in_ranges_from_the_fermi_level": {"−1.5 to 0 eV": 0.066, "−0.3 to 0 eV": 0.33, "0 to 0.3 eV": 0.96, "0 to 1.5 eV": 3.02}, "shares_at_the_fermi_level_percent": {"La 5d": 46, "La 4f": 14, "Te 5p": 14, "Pd 4d": 10, "Te 5s": 3, "the rest": 14}, "states_at_the_fermi_level_per_eV_per_atom_of_its_element": {"La 5d": 1.12, "La 4f": 0.35, "Pd 4d": 0.24, "Te 5s": 0.052, "Te 5p": 0.25}}, "structure": {"cell": {"a": 10.037}, "sites": [["La", "12a", 0.375, 0, 0.25], ["Pd", "12b", 0.875, 0, 0.25], ["Te", "16c", 0.0817, 0.0817, 0.0817]], "relaxed_in": "r²SCAN+rVV10", "starting_structure": "a calculated one from the Alexandria database"}, "ground_state": {"method": "r²SCAN+rVV10", "program": "our DFT code", "energy_above_hull_meV_per_atom": 5, "magnetic_order": "none"}, "notes_on_the_results": {"notes": ["Part of La 5d lies far down, among the s bands, which pull its lower mark down to −9.1 eV, so that isn't given as a value.", "Within 1.5 eV of the Fermi level the density of states, per eV and atom and averaged over about 0.1 eV, is highest (11.01) at +1.35 eV. It stays above half of that from +1.18 to +1.48 eV. Unaveraged, it is under 0.002, as in a gap or a very light band, from about −1.78 to −0.33 eV."]}, "run_times": {"this_property": ["Our DFT code, r²SCAN+rVV10 single point with density of states (20 atoms, 5×5×5 k-mesh, 10×10×10 k-mesh for the density of states): 68 s on 16 vCPUs (AMD EPYC)."]}}